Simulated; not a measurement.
{"formula": "CdP4", "space_group": "P2_1/c", "property": "relaxed structure and ground state", "method": {"name": "vdW-DF2", "program": "VASP 6.6.1", "in_general": "The crystal is relaxed with density functional theory in VASP, a plane-wave PAW code, using vdW-DF2, a nonlocal van der Waals functional, with spin. DFT starts from a learned potential's guess (PET-MAD or PET-OMat) where that lies near the starting structure, and from the starting structure too where the guess goes far. A few collinear magnetic orders are tried wherever a moment survives, and the relaxation keeps the starting symmetry unless such an order lowers it. All this is at 0 K, for perfectly ordered crystals, without zero-point energy, spin–orbit coupling or a Hubbard U. VASP gives the energies, forces and stresses, and our own optimiser moves the atoms and the cell, with the stress corrected for the finite cutoff."}, "structure": {"cell": {"a": 5.49, "b": 5.355, "c": 7.945, "beta": 100.21}, "sites": [["Cd", "2a", 0, 0, 0], ["P", "4e", 0.2645, 0.2115, 0.7494], ["P", "4e", 0.4012, 0.5991, 0.1005]], "relaxed_in": "vdW-DF2", "starting_structure": "a measured one from the Crystallography Open Database", "before_relaxation": {"space_group": "P2_1/c", "cell": {"a": 5.27, "b": 5.19, "c": 7.66, "beta": 99.47}, "sites": [["Cd", "2a", 0, 0, 0], ["P", "4e", 0.259, 0.205, 0.75], ["P", "4e", 0.398, 0.603, 0.097]]}}, "values": {"volume_Å3_per_atom": 22.99, "density_g_per_cm3": 3.41, "formation_energy_eV_per_atom": -0.087, "band_gap_eV": 0.58, "least_direct_gap_eV": 0.8, "magnetic_order": "none"}, "measured": ["Measured at an unlisted temperature: a = 5.270 Å, b = 5.190 Å, c = 7.660 Å and β = 99.47° (Krebs et al., Zeitschrift für anorganische und allgemeine Chemie 285, 15, 1956; COD 1537549). The relaxed volume is 11.2% larger. In the measured cell, the relaxed fractional coordinates put every atom within 0.05 Å of its measured place."], "notes_on_the_results": {"notes": ["Relaxed CdP₄: space group P2_1/c, 10 atoms in the primitive cell, 22.99 Å³ per atom, 3.41 g/cm³", "Neighbours: Cd has 6 P (2 at 2.72, 2 at 2.90 and 2 at 3.08 Å) [CdP₆ octahedron, uneven bonds, angles 87 to 93°]. P1 has 2 P at 2.25 Å (107° apart) and 2 Cd at 2.72 and 2.90 Å. P2 has 3 P (2 at 2.25 and 1 at 2.34 Å) and 1 Cd at 3.08 Å.", "Formation energy: −0.087 eV per atom, from hcp Cd (space group P6_3/mmc) and black P (space group Cmce; measured enthalpies usually start from red P or else from white P, which lies higher).", "Magnetism: no moments survive from a start with parallel spins.", "Band gap (vdW-DF2): 0.58 eV, indirect, from Γ to a point near k = (0.42, 0.39, 0.1). The least direct gap is 0.80 eV, at a point near k = (0.39, 0.37, 0.11). Here k is in the reciprocal axes of the conventional cell."]}, "run_times": {"this_calculation": ["VASP, vdW-DF2 single point, 3 runs (10 atoms): from 30 s (24 k-points, spin-polarised, light settings) to 68 s (90 k-points) on 16 vCPUs (Intel Xeon), summing to 2.4 min.", "The learned potential PET-OMat, finite-difference Hessian to precondition DFT's relaxation (10 atoms): 13 s on 4 vCPUs (AMD EPYC).", "VASP, vdW-DF2 relaxation (10 atoms, 48 k-points, 5 steps): 2.0 min on 16 vCPUs (AMD EPYC).", "VASP, vdW-DF2 single point with band energies (10 atoms, 90 k-points, bands at 245 k-points): 3.8 min on 16 vCPUs (AMD EPYC).", "Together these used 2.2 vCPU-hours."]}}